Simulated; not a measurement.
{"formula": "FeZr6Cl14", "space_group": "Cmce", "property": "spin–orbit splittings at the band edges", "method": {"name": "r²SCAN with spin–orbit coupling", "program": "dft", "known_error": "In our tests on 11 semiconductors with no atom heavier than tellurium, r²SCAN's split-off energies were typically 5% under the measured ones (in Carrier and Wei, arXiv:cond-mat/0403409), while its gaps are usually too narrow, and its spin splittings have had only one test against measurement (Sakano et al., arXiv:1205.3005)."}, "notes": ["The bands, and so the gap, were made self-consistent with spin–orbit coupling, with no atom moved.", "The crystal has an inversion, which with time reversal keeps every level twofold, so no band's spins are split.", "Coordinates of k are in the reciprocal axes of the conventional cell.", "The remaining notes are on the crystal's structure and ground state.", "The gap of a halide in r²SCAN+rVV10 is typically 25 to 35% too narrow, by our tests."], "structure": {"cell": {"a": 14.314, "b": 12.76, "c": 11.774}, "sites": [["Fe", "4a", 0, 0, 0], ["Zr", "8f", 0, 0.155, 0.1131], ["Zr", "16g", 0.1219, 0.0739, 0.8809], ["Cl", "8d", 0.2536, 0, 0], ["Cl", "8e", 0.25, 0.3401, 0.25], ["Cl", "8f", 0, 0.1571, 0.7398], ["Cl", "16g", 0.1245, 0.0868, 0.2487], ["Cl", "16g", 0.1241, 0.2455, 0.9927]], "relaxed_in": "r²SCAN+rVV10", "starting_structure": "a calculated one from the Materials Project"}, "values": {"r²SCAN_gap_without_the_coupling_eV": 1.69, "r²SCAN_gap_with_the_coupling_eV": 1.69, "valence_top_at": "Γ", "conduction_bottom_at": "zone-boundary point k = (1, 0, 0)", "valence_spin_splitting_meV": 0, "valence_spin_splitting_coefficient_α_eV_Å": 0, "conduction_spin_splitting_meV": 0, "conduction_spin_splitting_coefficient_α_eV_Å": 0}, "ground_state": {"method": "r²SCAN+rVV10", "program": "dft", "energy_above_hull_meV_per_atom": 0, "magnetic_order": "none"}, "notes_on_the_results": {"notes": ["Without the coupling, neither edge is a threefold level that lies clear of the other bands, so no split-off energy is given."]}, "run_times": {"this_property": ["r²SCAN single point (42 atoms, 8 k-points): 29 s on 4 vCPUs (AMD EPYC).", "r²SCAN single point (42 atoms, 36 k-points): 19 s on 16 vCPUs (AMD EPYC).", "r²SCAN single point with band energies, 2 runs (42 atoms, 8 k-points): 19 s (bands at 16 k-points) and 30 s (bands at 36 k-points) on 16 vCPUs (AMD EPYC).", "r²SCAN+SOC single point with band energies (42 atoms, 8 k-points, with a search for the band edges over many further k-points): 65 s on 16 vCPUs (AMD EPYC).", "Together these used 37 vCPU-minutes."]}}